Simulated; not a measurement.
{"formula": "VCo4Ga5", "space_group": "P4/mmm", "property": "Bader charges", "method": {"name": "r²SCAN, with Bader's analysis of the density", "program": "our DFT code", "known_error": "In our tests on over 100 crystals, our DFT code's and VASP's mean charges of an element differed by 0.01 e in the median, and by about 0.3 e at most, in perchlorates, where our DFT code's match a calculation with all the electrons."}, "notes": ["Sites are numbered by element in the order of the structure's list, and are given only where an element's atoms differ by 0.05 e or more.", "A Bader charge is not an oxidation state: in a salt it's usually smaller, and in an alloy it also counts how the atoms share the space.", "Our own script averages the atoms' charges, and gives any maximum of the density on a bond between two like atoms of a non-metal or metalloid to those atoms.", "Electrons between the atoms, as in an electride, count as an atom's unless the density has a maximum there.", "The remaining notes are on the crystal's structure and ground state.", "r²SCAN puts the magnetic metals Cr, Fe and Co too low in energy beside many of their compounds, so one that has been made can seem unstable, most of all where that element is among its competing phases.", "r²SCAN can give a metal moments that are too large, or that the real one lacks, and can choose the wrong order."], "structure": {"cell": {"a": 2.773, "c": 15.914}, "sites": [["V", "1a", 0, 0, 0], ["Co", "2g", 0, 0, 0.2179], ["Co", "2g", 0, 0, 0.4062], ["Ga", "1d", 0.5, 0.5, 0.5], ["Ga", "2h", 0.5, 0.5, 0.1212], ["Ga", "2h", 0.5, 0.5, 0.3111]], "relaxed_in": "r²SCAN", "starting_structure": "a calculated one from the Alexandria database"}, "values": {"mean_charges_e": {"V": 0.64, "Co": -0.33, "Ga": 0.14}, "charges_of_unlike_sites_e": {"Ga1": 0.33, "Ga2": -0.15, "Ga3": 0.33}, "mean_basin_volumes_Å3": {"V": 12.4, "Co": 11.9, "Ga": 12.5}}, "ground_state": {"method": "r²SCAN", "program": "our DFT code", "energy_above_hull_meV_per_atom": 58, "magnetic_order": "antiferromagnetic"}, "run_times": {"this_property": ["Our DFT code, r²SCAN single point with Bader charges (20 atoms, 392 k-points, spin-polarised): 50 s on 16 vCPUs (AMD EPYC)."]}}